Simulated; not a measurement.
{"formula": "Bi2PdZrO6", "space_group": "C2", "property": "elastic stiffness", "method": {"name": "r²SCAN, from the stresses under strains of about 1% with the atoms relaxed, at 0 K", "program": "dft", "known_error": "In our tests of r²SCAN on semiconductors and insulators without moments, the bulk modulus was typically 6% from the measured one (167 crystals), and the shear modulus 4%, mostly too high (57)."}, "notes": ["The constants are the independent ones, in Voigt's notation, with x along a and y in the plane of a and b.", "The first three moduli are a polycrystal's, as Hill's means of Reuss's and Voigt's bounds, and they give the sound speeds and the Debye temperature. The hydrostatic bulk modulus is a single crystal's, in the limit of zero pressure. The minimum conductivity is Cahill's estimate of what vibrations alone would carry in the same solid fully disordered, at high temperature, and isn't the crystal's.", "An elastically stable crystal can still have unstable vibrations.", "The values leave out spin–orbit coupling.", "The remaining notes are on the crystal's structure and ground state.", "In our tests on compounds of Rh, Ir, Pd, Pt or Au with oxygen or a halogen, the gap in r²SCAN was typically 30 to 50% narrower than HSE06's, which may itself be too wide."], "caution": "Some of these results are doubtful; see the notes after them.", "values": {"bulk_modulus_GPa": 106, "shear_modulus_GPa": 38.9, "young_modulus_GPa": 104, "poisson_ratio": 0.34, "elastically_stable": true, "elastic_constants_GPa": {"C11": 142, "C12": 57.0, "C13": 71.5, "C22": 143, "C23": 137, "C33": 219, "C44": 77.1, "C55": 30.8, "C66": 46.0, "C15": 3.0, "C25": 12.0, "C35": 36.3, "C46": 10.8}, "density_g_per_cm3": 8.35, "hydrostatic_bulk_modulus_GPa": 97.8, "bulk_modulus_bounds_GPa": [97.8, 115], "shear_modulus_bounds_GPa": [31.2, 46.7], "universal_anisotropy_index": 2.7, "bulk_over_shear_modulus": 2.73, "young_moduli_along_x_y_z_GPa": [114, 52.5, 64.5], "linear_compressibilities_along_x_y_z_per_TPa": [4.97, 4.9, 0.35], "longitudinal_sound_speed_km_per_s": 4.35, "transverse_sound_speed_km_per_s": 2.16, "mean_sound_speed_km_per_s": 2.42, "debye_temperature_K": 298, "minimum_lattice_thermal_conductivity_W_per_m_K": 0.82}, "structure": {"cell": {"a": 10.788, "b": 5.558, "c": 5.013, "beta": 109.64}, "sites": [["Bi", "4c", 0.2418, 0, 0.7317], ["Pd", "2a", 0, 0.9525, 0], ["Zr", "2b", 0, 0.4407, 0.5], ["O", "4c", 0.0864, 0.6979, 0.3004], ["O", "4c", 0.0894, 0.1953, 0.3003], ["O", "4c", 0.181, 0.3901, 0.813]], "relaxed_in": "r²SCAN", "starting_structure": "a calculated one from the Alexandria database"}, "ground_state": {"method": "r²SCAN", "program": "dft", "energy_above_hull_meV_per_atom": 109, "magnetic_order": "none"}, "notes_on_the_results": {"notes": ["The crystal is so anisotropic that its polycrystal's shear modulus, and what follows from that, is only a rough guide."]}, "run_times": {"this_property": ["r²SCAN relaxation in a fixed cell for the elastic constants, 9 runs (10 atoms, 135 k-points): from 6 s (1 step) to 26 s (8 steps) on 16 vCPUs (AMD EPYC), summing to 2.8 min."]}}